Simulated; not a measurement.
{"formula": "Sr2Ru7B8", "space_group": "P4_2/m", "property": "electric field gradients and quadrupole couplings", "method": {"name": "r²SCAN", "program": "dft", "known_error": "In our tests on 74 crystals, 83 quadrupole couplings of various elements lay typically 10% from the measured ones, and within 25% four times in five, though small ones can be far off."}, "notes": ["The gradients are for atoms at rest. Vzz is the tensor's principal value of largest size. A coupling is the size of eQVzz/h, for the isotope's tabulated quadrupole moment Q (Stone, IAEA, INDC(NDS)-0833, 2021). A site's number counts its element's sites in the structure's order."], "caution": "Some of these results are doubtful; see the notes after them.", "structure": {"cell": {"a": 6.437, "c": 10.168}, "sites": [["Sr", "4j", 0.1091, 0.268, 0], ["Ru", "2e", 0, 0, 0.25], ["Ru", "4j", 0.4064, 0.7133, 0], ["Ru", "8k", 0.2062, 0.6049, 0.2565], ["B", "4h", 0.5, 0.5, 0.1587], ["B", "4i", 0, 0.5, 0.4115], ["B", "8k", 0.1029, 0.276, 0.3297]], "relaxed_in": "r²SCAN", "starting_structure": "a measured one from the Crystallography Open Database"}, "values": {"sites": {"Sr": {"Vzz_1e21_V_per_m2": 11.2, "asymmetry": 0.29, "isotope": "87Sr", "quadrupole_coupling_size_MHz": 82.4, "highest_NQR_line_MHz": 13.6}, "Ru1": {"Vzz_1e21_V_per_m2": 9.51, "asymmetry": 0.0, "isotope": "101Ru", "quadrupole_coupling_size_MHz": 106, "highest_NQR_line_MHz": 31.7}, "Ru2": {"Vzz_1e21_V_per_m2": 2.92, "asymmetry": 0.18, "isotope": "101Ru", "quadrupole_coupling_size_MHz": 32.4, "highest_NQR_line_MHz": 9.66}, "Ru3": {"Vzz_1e21_V_per_m2": 4.45, "asymmetry": 0.21, "isotope": "101Ru", "quadrupole_coupling_size_MHz": 49.5, "highest_NQR_line_MHz": 14.7}, "B1": {"Vzz_1e21_V_per_m2": -0.18, "asymmetry": 0.06, "Vzz_axis": "at right angles to c", "isotope": "11B", "quadrupole_coupling_size_MHz": 0.18, "highest_NQR_line_MHz": 0.09}, "B2": {"Vzz_1e21_V_per_m2": -0.66, "asymmetry": 0.96, "Vzz_axis": "at right angles to c", "isotope": "11B", "quadrupole_coupling_size_MHz": 0.649, "highest_NQR_line_MHz": 0.371}, "B3": {"Vzz_1e21_V_per_m2": 0.87, "asymmetry": 0.25, "Vzz_axis": "at 88° to its shortest bond (to B)", "isotope": "11B", "quadrupole_coupling_size_MHz": 0.855, "highest_NQR_line_MHz": 0.432}}}, "ground_state": {"method": "r²SCAN", "program": "dft", "energy_above_hull_meV_per_atom": 0, "magnetic_order": "none"}, "notes_on_the_results": {"notes": ["By Löwdin's projections, B1's p orbital along the axis of Vzz holds 0.83 electrons, and the two across it 0.83 each on average; B2's p orbital along the axis of Vzz holds 0.91 electrons, and the two across it 0.81 each on average; B3's p orbital along the axis of Vzz holds 0.78 electrons, and the two across it 0.85 each on average. These counts move charge from anions to cations, so they compare only between sites with like neighbours, and to about 0.03 electron. In our tests an imbalance of under 0.2 electron followed the gradient poorly.", "At Sr, Ru1, Ru2 and Ru3, a coarser mesh of k-points may change the gradient by up to a quarter, or by 0.04 × 10²¹ V/m² where it is small.", "Where the asymmetry is near 1, Vzz's sign and axis say little."]}, "run_times": {"this_property": ["r²SCAN single point with electric field gradients, 2 runs (34 atoms): 15 s (128 k-points) and 21 s (256 k-points) on 16 vCPUs (AMD EPYC).", "r²SCAN single point (34 atoms, 216 k-points): 30 s on 16 vCPUs (AMD EPYC).", "Together these used 18 vCPU-minutes."]}}